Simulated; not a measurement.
{"material": "amorphous Hf₇₀Mg₂₄Lu₆ oxide", "family": "amorphous high-κ oxides", "design": {"base": "Hf", "second": "Lu", "second_percent": 6, "third": "Mg", "third_percent": 24, "fourth": null, "fourth_percent": 0, "nitrogen": 0}, "nominal_atomic_percent": {"Hf": 25.64, "Lu": 2.2, "Mg": 8.79, "O": 63.37}, "method": "The learned potential PET-MAD-S 1.6 cooled 6 melts of about 101 atoms (starting temperature 4100 to 4500 K) at 91 to 300 K/ps, with its pressure corrected to DFT's, to 45% of their starting temperature, and then to 300 K in a few ps. r²SCAN+rVV10 then relaxed each glass's atoms and volume at 0 K. Springs kept the hot anions from pairing. So fast a quench leaves more disorder than a real glass has, and the composition may really crystallise or unmix. VASP then calculated the cells in r²SCAN+rVV10 at one k-point, without spin. A cell counts as relaxed if no force is over 0.15 eV/Å. A learned potential proposes how the ions follow a strain or a field, and directions in which it slides are pinned. That can leave one cell's modulus a fifth too high. The moduli are Voigt's averages, an upper bound. Neighbours are counted within 1.32 times the cation's usual distance to its three nearest anions, and their means are over the cations. The mean bond length averages each kind of bond's median. The formation energy is from the elements' crystals and molecules, whose runs had their own cutoff and k-meshes, with no correction. The electrons' responses are plain r²SCAN's. The spectrum is of independent electrons on a finer mesh, with the empty bands raised by HSE06's shift. Tauc's line is fitted where α is 30,000 to 200,000 per cm, and no gap is given where it ends well below the cells' lowest transitions. The index is at 633 nm, from ε∞ in a finite field, with that spectrum's dispersion.", "check_against_measurements": {"summary": "Against measurements on dense films and bulk glasses of oxides and oxynitrides, this method's mean error, and its root-mean-square error in a change, were: density 1% low and 5% (45 cases); Young's modulus 18% low and 21% (29 cases); index 1% high and 3% (34 cases); dielectric constant κ 3% low and 37% (76 cases); Tauc gap 13% low and 23% (31 cases, and 1 with no value). Over amorphous materials of all sorts, they were 1% high and 2% for 50 bond lengths, and 1% high and 13% for 53 coordination numbers. No formation energy or thermal conductivity was compared.", "properties": {"density": {"bar": "met", "least_change_taken_as_resolved": "12%"}, "Young's modulus": {"bar": "missed, with an error in a change of 21% (23% among films), against a bar of 11% and 64% for predicting no change", "least_change_taken_as_resolved": "26%"}, "refractive index": {"bar": "missed, with an error in a change of 4.1% among films, against a bar of 3.5% and 19% for predicting no change", "least_change_taken_as_resolved": "7%"}, "dielectric constant κ": {"bar": "missed, with an error in a change of 37% (45% among films), against a bar of 15% and 90% for predicting no change", "least_change_taken_as_resolved": "57%"}, "Tauc gap": {"bar": "missed, with an error in a change of 23%, against a bar of 9% and 39% for predicting no change", "least_change_taken_as_resolved": "26%"}, "mean bond length": {"bar": "missed, with an error in a change of 2.7% among films, against a bar of 2% and 22% for predicting no change", "least_change_taken_as_resolved": "4%"}, "mean coordination number": {"bar": "missed, with an error in a change of 13% (15% among films), against a bar of 10% and 69% for predicting no change", "least_change_taken_as_resolved": "17%"}}}, "density_g_per_cm3": {"mean": 8.488, "standard_error": 0.067, "cells": 6}, "youngs_modulus_gpa": {"mean": 143.334, "standard_error": 6.399, "cells": 6}, "refractive_index": {"mean": 2.018, "standard_error": 0.004, "cells": 4}, "static_dielectric_constant": {"mean": 17.851, "standard_error": 0.647, "cells": 4}, "tauc_gap_ev": {"mean": 5.419, "standard_error": 0.066, "cells": 4}, "mean_coordination": {"mean": 6.113, "standard_error": 0.06, "cells": 6}, "mean_bond_length_angstrom": {"mean": 2.105, "standard_error": 0.003, "cells": 6}, "formation_energy_ev_per_atom": {"mean": -3.582, "standard_error": 0.008, "cells": 6}, "reuss_lower_bound_on_youngs_modulus_gpa": 115.144, "neighbours": {"Hf": {"O": {"number": 6.308, "median_distance_angstrom": 2.105}}, "Lu": {"O": {"number": 6.917, "median_distance_angstrom": 2.259}}, "Mg": {"O": {"number": 5.37, "median_distance_angstrom": 2.058}}, "O": {"Hf": {"number": 2.562, "median_distance_angstrom": 2.105}, "Lu": {"number": 0.216, "median_distance_angstrom": 2.259}, "Mg": {"number": 0.755, "median_distance_angstrom": 2.058}}}, "spectrum": {"note": "Near and below the gap it includes the defect states that so fast a quench leaves.", "photon_energy_ev": [4.4, 4.9, 5.4, 5.9, 6.4, 6.9, 7.4, 7.9, 8.4], "epsilon_2": [0.0, 0.0, 0.029, 0.273, 0.995, 2.166, 3.502, 4.483, 4.905]}, "notes_on_the_results": {"remarks": ["3 of the 6 melts showed Bragg peaks at first, and ended amorphous only when cooled again, faster.", "HSE06's highest filled and lowest empty levels at Γ, which may be a defect's, lie 5.28, 5.16, 5.40, 5.24 eV apart in the cells. It puts the six levels on each side of the gap 1.11 eV further apart, on average, than r²SCAN does.", "Tauc's line is fitted to the cells' mean r²SCAN spectrum of independent electrons, raised by that much, where α is 30,000 to 200,000 cm⁻¹. α first reaches 10,000 cm⁻¹ at 5.65 eV and 100,000 cm⁻¹ at 6.35 eV.", "The cells' own indices are 2.025, 2.022, 2.019, 2.007, and those cells' mean density is 8.436 g/cm³."]}, "run_times": ["melt and quench on the learned potential PET-MAD-S 1.6 (with VASP's single points, to correct its pressure), 6 runs (101 atoms): 6,065 to 9,370 s each on 4 vCPUs (AMD EPYC).", "r²SCAN+rVV10 relaxation in VASP, 6 runs (101 atoms): 313 to 3,295 s each on 16 vCPUs (AMD EPYC, Intel Xeon).", "r²SCAN response to a field in VASP, 4 runs (101 atoms): 1,412 to 2,659 s each on 16 vCPUs (AMD EPYC, Intel Xeon).", "r²SCAN+rVV10 force constants in VASP, 4 runs (101 atoms): 380 to 1,006 s each on 16 vCPUs (AMD EPYC, Intel Xeon).", "r²SCAN+rVV10 elastic constants in VASP, 6 runs (101 atoms): 518 to 1,839 s each on 16 vCPUs (AMD EPYC, Intel Xeon).", "HSE06 levels in VASP, 4 runs (101 atoms): 222 to 420 s each on 16 vCPUs (AMD EPYC, Intel Xeon).", "r²SCAN optical spectrum in VASP, 4 runs (101 atoms): 667 to 974 s each on 16 vCPUs (AMD EPYC, Intel Xeon)."]}